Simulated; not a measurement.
{"material": "amorphous Si₆₅B₁₇Al₁₀Li₈ oxide", "family": "silicate glasses and oxynitrides", "design": {"base": "Si", "second": "B", "second_percent": 17, "third": "Al", "third_percent": 10, "fourth": "Li", "fourth_percent": 8, "nitrogen": 0}, "nominal_atomic_percent": {"Al": 3.64, "B": 6.19, "Li": 2.91, "O": 63.57, "Si": 23.68}, "method": "One cell of this glass, which learned potentials quenched from the melt and DFT then relaxed. One cell's values scatter about the glass's. Springs kept the hot anions from pairing. So fast a quench leaves more disorder than a real glass has, and the composition may really crystallise or unmix. VASP then calculated the cells in r²SCAN+rVV10 at one k-point, without spin. A cell counts as relaxed if no force is over 0.15 eV/Å. A learned potential proposes how the ions follow a strain or a field, and directions in which it slides are pinned. That can leave one cell's modulus a fifth too high. The moduli are Voigt's averages, an upper bound. Neighbours are counted within 1.32 times the cation's usual distance to its three nearest anions, and their means are over the cations. The mean bond length averages each kind of bond's median. The formation energy is from the elements' crystals and molecules, whose runs had their own cutoff and k-meshes, with no correction. The electrons' responses are plain r²SCAN's. The spectrum is of independent electrons on a finer mesh, with the empty bands raised by HSE06's shift. Tauc's line is fitted where α is 30,000 to 200,000 per cm, and no gap is given where it ends well below the cells' lowest transitions. The index is at 633 nm, from ε∞ in a finite field, with that spectrum's dispersion.", "check_against_measurements": {"summary": "Against measurements on dense films and bulk glasses of oxides and oxynitrides, this method's mean error, and its root-mean-square error in a change, were: density 1% low and 5% (45 cases); Young's modulus 18% low and 21% (29 cases); index 1% high and 3% (34 cases); dielectric constant κ 3% low and 37% (76 cases); Tauc gap 13% low and 23% (31 cases, and 1 with no value). Over amorphous materials of all sorts, they were 1% high and 2% for 50 bond lengths, and 1% high and 13% for 53 coordination numbers. No formation energy or thermal conductivity was compared.", "properties": {"density": {"bar": "met", "least_change_taken_as_resolved": "12%"}, "Young's modulus": {"bar": "missed, with an error in a change of 21% (23% among films), against a bar of 11% and 64% for predicting no change", "least_change_taken_as_resolved": "26%"}, "refractive index": {"bar": "missed, with an error in a change of 4.1% among films, against a bar of 3.5% and 19% for predicting no change", "least_change_taken_as_resolved": "7%"}, "dielectric constant κ": {"bar": "missed, with an error in a change of 37% (45% among films), against a bar of 15% and 90% for predicting no change", "least_change_taken_as_resolved": "57%"}, "Tauc gap": {"bar": "missed, with an error in a change of 23%, against a bar of 9% and 39% for predicting no change", "least_change_taken_as_resolved": "26%"}, "mean bond length": {"bar": "missed, with an error in a change of 2.7% among films, against a bar of 2% and 22% for predicting no change", "least_change_taken_as_resolved": "4%"}, "mean coordination number": {"bar": "missed, with an error in a change of 13% (15% among films), against a bar of 10% and 69% for predicting no change", "least_change_taken_as_resolved": "17%"}}}, "atoms_in_the_cell": {"Al": 4, "B": 7, "Li": 3, "O": 66, "Si": 24}, "density_g_per_cm3": 2.253, "youngs_modulus_gpa": 57.277, "mean_coordination": 3.816, "mean_bond_length_angstrom": 1.632, "formation_energy_ev_per_atom": -2.916, "static_dielectric_constant": 4.293, "refractive_index": 1.487, "tauc_gap_ev": 7.825, "bulk_modulus_gpa": 31.033, "shear_modulus_gpa": 24.018, "electronic_dielectric_constant": 2.187, "hse06_gap_between_levels_at_gamma_ev": 6.395, "failures": [], "structure_from_the_learned_potential": {"cubic_cell_side_angstrom": 11.291, "positions_angstrom": {"Al": [[5.768, 3.07, 9.12], [2.446, 11.272, 4.622], [5.507, 2.953, 0.861], [3.472, 1.292, 1.693]], "B": [[3.508, 3.469, 3.835], [6.078, 0.914, 7.817], [4.571, 10.914, 9.112], [6.395, 6.935, 4.223], [4.766, 10.011, 1.541], [0.486, 9.619, 3.075], [3.326, 3.056, 10.453]], "Li": [[1.181, 2.501, 2.892], [6.26, 3.026, 5.869], [10.356, 4.925, 2.05]], "O": [[10.929, 8.584, 3.458], [1.738, 7.606, 1.323], [5.862, 4.553, 1.274], [5.804, 5.929, 3.517], [1.502, 1.352, 7.43], [3.905, 0.457, 3.683], [9.069, 1.131, 3.274], [2.381, 5.487, 8.81], [6.491, 7.173, 1.328], [1.055, 10.144, 8.319], [3.572, 8.04, 10.881], [10.409, 1.589, 8.929], [6.52, 2.571, 10.734], [8.376, 2.443, 1.215], [10.657, 3.182, 2.505], [3.899, 2.426, 0.263], [1.126, 10.983, 10.839], [8.337, 0.842, 10.274], [1.732, 1.013, 1.744], [5.405, 1.819, 2.161], [2.86, 4.578, 4.33], [4.004, 8.929, 2.015], [4.845, 5.749, 7.561], [3.303, 11.24, 8.8], [5.017, 9.679, 9.426], [8.18, 2.378, 5.475], [6.919, 6.64, 5.435], [10.516, 0.986, 1.017], [9.483, 6.988, 5.98], [4.659, 2.915, 4.506], [0.553, 8.392, 10.329], [8.464, 10.963, 5.301], [10.174, 10.295, 9.802], [3.472, 7.814, 8.286], [10.719, 2.179, 5.941], [7.778, 8.894, 6.711], [9.252, 3.578, 7.595], [0.773, 5.826, 10.884], [2.06, 3.55, 10.595], [0.254, 10.042, 1.785], [0.06, 4.129, 9.036], [4.188, 11.086, 1.028], [4.069, 3.242, 9.359], [1.418, 3.775, 6.32], [1.407, 10.125, 3.875], [10.503, 7.191, 1.111], [6.163, 9.837, 1.646], [8.758, 11.122, 7.861], [6.253, 2.248, 7.603], [2.558, 6.215, 6.336], [0.47, 5.82, 4.886], [9.06, 3.408, 10.199], [6.383, 11.197, 6.941], [9.65, 6.386, 3.371], [5.679, 7.149, 9.585], [8.544, 8.605, 2.157], [3.096, 2.883, 2.713], [7.532, 6.569, 7.844], [3.988, 6.331, 1.592], [5.517, 0.634, 9.039], [6.492, 1.003, 4.341], [1.655, 1.574, 4.776], [9.539, 4.508, 5.159], [6.532, 8.207, 3.735], [6.539, 4.603, 9.14], [2.764, 10.71, 6.242]], "Si": [[0.459, 9.925, 9.807], [1.821, 5.088, 5.454], [9.445, 0.306, 9.224], [8.097, 1.03, 4.53], [7.836, 10.491, 6.714], [7.959, 7.309, 6.488], [6.167, 6.005, 8.532], [9.474, 3.178, 6.052], [3.312, 6.288, 7.75], [10.147, 5.974, 4.893], [3.339, 7.746, 1.157], [0.619, 0.135, 1.024], [8.127, 2.302, 10.928], [6.917, 8.503, 2.173], [10.062, 3.183, 8.944], [0.584, 7.304, 0.227], [9.73, 1.986, 2.042], [9.896, 7.792, 2.506], [1.047, 2.195, 6.124], [5.539, 5.967, 1.894], [4.437, 8.183, 9.544], [1.342, 4.761, 9.799], [2.162, 11.153, 7.648], [5.123, 1.521, 3.718]]}}, "structure_relaxed_by_dft": {"cubic_cell_side_angstrom": 11.255, "positions_angstrom": {"Al": [[5.709, 2.981, 9.044], [2.465, 11.241, 4.62], [5.466, 2.957, 0.824], [3.447, 1.321, 1.681]], "B": [[3.543, 3.455, 3.852], [6.057, 0.891, 7.704], [4.603, 10.861, 9.106], [6.402, 6.862, 4.219], [4.72, 10.013, 1.571], [0.475, 9.613, 3.09], [3.273, 3.019, 10.377]], "Li": [[1.184, 2.53, 2.89], [6.226, 3.156, 5.821], [10.325, 4.978, 1.966]], "O": [[10.887, 8.568, 3.469], [1.7, 7.597, 1.347], [5.82, 4.566, 1.195], [5.825, 5.858, 3.492], [1.535, 1.355, 7.445], [3.917, 0.44, 3.673], [9.133, 1.125, 3.252], [2.365, 5.506, 8.813], [6.43, 7.189, 1.331], [1.065, 10.103, 8.289], [3.563, 8.025, 10.894], [10.365, 1.589, 8.89], [6.467, 2.538, 10.676], [8.322, 2.433, 1.218], [10.633, 3.226, 2.442], [3.855, 2.439, 0.249], [1.134, 10.936, 10.807], [8.294, 0.829, 10.241], [1.714, 1.035, 1.747], [5.377, 1.835, 2.127], [2.93, 4.564, 4.388], [3.957, 8.932, 2.058], [4.81, 5.757, 7.527], [3.323, 11.156, 8.807], [5.066, 9.638, 9.458], [8.157, 2.337, 5.427], [6.957, 6.543, 5.413], [10.486, 1.029, 0.947], [9.494, 6.921, 6.006], [4.708, 2.877, 4.494], [0.546, 8.353, 10.295], [8.494, 10.894, 5.26], [10.14, 10.261, 9.762], [3.47, 7.832, 8.296], [10.702, 2.156, 5.953], [7.766, 8.83, 6.667], [9.17, 3.553, 7.559], [0.743, 5.794, 10.878], [2.007, 3.519, 10.528], [0.214, 10.052, 1.804], [0.02, 4.151, 8.977], [4.144, 11.071, 1.017], [4.006, 3.152, 9.267], [1.423, 3.779, 6.332], [1.409, 10.111, 3.881], [10.443, 7.173, 1.124], [6.118, 9.844, 1.7], [8.704, 11.081, 7.825], [6.2, 2.229, 7.487], [2.507, 6.245, 6.34], [0.487, 5.772, 4.822], [9.004, 3.397, 10.168], [6.359, 11.125, 6.842], [9.591, 6.379, 3.377], [5.642, 7.07, 9.603], [8.497, 8.607, 2.176], [3.101, 2.895, 2.726], [7.5, 6.535, 7.851], [3.942, 6.325, 1.652], [5.535, 0.628, 8.957], [6.534, 0.916, 4.211], [1.69, 1.586, 4.789], [9.521, 4.462, 5.12], [6.499, 8.152, 3.758], [6.47, 4.523, 9.071], [2.8, 10.683, 6.238]], "Si": [[0.459, 9.886, 9.771], [1.833, 5.083, 5.452], [9.4, 0.303, 9.184], [8.122, 0.993, 4.476], [7.825, 10.427, 6.658], [7.96, 7.241, 6.487], [6.131, 5.955, 8.518], [9.44, 3.142, 6.023], [3.285, 6.312, 7.742], [10.128, 5.932, 4.875], [3.303, 7.74, 1.205], [0.609, 0.157, 1.012], [8.07, 2.287, 10.893], [6.871, 8.5, 2.201], [9.998, 3.181, 8.905], [0.56, 7.279, 0.24], [9.713, 2.011, 2.004], [9.844, 7.786, 2.521], [1.068, 2.194, 6.139], [5.505, 5.953, 1.882], [4.441, 8.153, 9.565], [1.304, 4.755, 9.76], [2.189, 11.111, 7.646], [5.15, 1.485, 3.682]]}}, "run_times": ["melt and quench on the learned potential PET-MAD-S 1.6 (with VASP's single points, to correct its pressure), 6 runs (97 to 104 atoms): 7,291 to 8,956 s each on 4 vCPUs (AMD EPYC).", "r²SCAN+rVV10 relaxation in VASP, 6 runs (97 to 104 atoms): 256 to 687 s each on 16 vCPUs (AMD EPYC, Intel Xeon).", "r²SCAN response to a field in VASP, 4 runs (99 to 104 atoms): 1,018 to 2,425 s each on 16 vCPUs (AMD EPYC, Intel Xeon).", "r²SCAN+rVV10 force constants in VASP, 4 runs (99 to 104 atoms): 463 to 739 s each on 16 vCPUs (AMD EPYC).", "r²SCAN+rVV10 elastic constants in VASP, 6 runs (97 to 104 atoms): 584 to 1,148 s each on 16 vCPUs (AMD EPYC, Intel Xeon).", "HSE06 levels in VASP, 4 runs (99 to 104 atoms): 112 to 179 s each on 16 vCPUs (AMD EPYC, Intel Xeon).", "r²SCAN optical spectrum in VASP, 4 runs (99 to 104 atoms): 391 to 591 s each on 16 vCPUs (AMD EPYC, Intel Xeon).", "r²SCAN response to a field in VASP (again, by damped steps, as the Born charges had missed their sum rule), 2 runs (99 to 104 atoms): 2,072 to 2,526 s each on 16 vCPUs (AMD EPYC)."]}